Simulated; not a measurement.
{"formula": "Hg2SnS2Br2", "space_group": "P2_1/c", "property": "band gap", "method": {"name": "HSE06, without phonons or spin–orbit coupling, but for the values that name the coupling", "program": "dft", "known_error": "In our tests on 150 semiconductors to which it gave 1 to 4 eV, HSE06 missed the measured gap by 0.3 eV on average, and was up to about 1 eV too narrow in ionic ones."}, "notes": ["HSE06's band edges were sought on its k-mesh, at points where the ground state's bands lie at or near their edges, and where its own levels pointed to a narrower gap. So a place that symmetry doesn't fix is usually taken from those bands, and is only rough.", "The change that spin–orbit coupling makes to the gap is from HSE06 made self-consistent with it.", "Coordinates of k are in the reciprocal axes of the conventional cell."], "caution": "The crystal's structure or ground state is in some doubt; see the notes after the results.", "structure": {"cell": {"a": 9.296, "b": 8.065, "c": 12.506, "beta": 123.79}, "sites": [["Hg", "4e", 0.0845, 0.1806, 0.1249], ["Hg", "4e", 0.2643, 0.0567, 0.8898], ["Sn", "4e", 0.3555, 0.5859, 0.0791], ["S", "4e", 0.2027, 0.5844, 0.5254], ["S", "4e", 0.3543, 0.1889, 0.7678], ["Br", "4e", 0.0535, 0.1084, 0.3795], ["Br", "4e", 0.3956, 0.6744, 0.8786]], "relaxed_in": "r²SCAN+rVV10", "starting_structure": "a calculated one from the Materials Project"}, "values": {"band_gap_eV": 2.69, "gap_type": "indirect", "valence_top_at": "near k = (0.5, 0.3, 0)", "conduction_bottom_at": "near k = (0, 0.23, 0)", "least_direct_gap_eV": 2.84, "least_direct_gap_at": "near k = (0, 0.23, 0)", "band_gap_with_spin_orbit_eV": 2.67, "least_direct_gap_with_spin_orbit_eV": 2.82}, "ground_state": {"method": "r²SCAN+rVV10", "program": "dft", "energy_above_hull_meV_per_atom": 8, "band_gap_eV": 2.09, "band_gap_with_spin_orbit_eV": 2.08, "magnetic_order": "none"}, "notes_on_the_results": {"notes": ["The remaining notes are on the crystal's structure and ground state.", "Learned potentials relaxed some other structures of this formula and put them higher, and DFT didn't calculate them, so one may still be lower."]}, "run_times": {"this_property": ["HSE06 single point with band energies (28 atoms, 18 k-points, bands at 8 k-points): 64 s on 32 vCPUs (AMD EPYC).", "HSE06 single point with band energies (28 atoms, 6 k-points, bands at 2 k-points): 27 s on 16 vCPUs (AMD EPYC).", "HSE06+SOC single point with band energies (28 atoms, 6 k-points, bands at 2 k-points): 2.1 min on 32 vCPUs (AMD EPYC).", "Together these used 1.8 vCPU-hours."]}}